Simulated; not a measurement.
{"formula": "Hf2TeSe3", "space_group": "P-3m1", "property": "effective masses", "method": {"name": "r²SCAN+rVV10 without spin–orbit coupling or phonons, as the bare bands' conductivity masses, averaged over each edge's carriers at 300 K", "program": "The DFT code and BoltzTraP2 26.3.1", "known_error": "In our tests against HSE06 with spin–orbit coupling, r²SCAN's mean masses were 8% off for the electrons of 12 semiconductors and 13% off for the holes of nine, which were mostly too light."}, "notes": ["A carrier's mass is the harmonic mean over directions.", "The distance to the next band is the least at one k-point, among the states within 0.1 eV of the edge.", "Spin–orbit coupling on its heavy atoms can change the masses markedly.", "Spin–orbit coupling splits a degenerate valence top, and can make the holes' density-of-states mass lighter.", "The remaining notes are on the crystal's structure and ground state.", "With spin–orbit coupling a gap in r²SCAN+rVV10 is usually too narrow, so it needn't be nearer the real one than the gap without."], "caution": "The crystal's structure or ground state is in some doubt; see the notes after the results.", "values": {"electron_mass_mₑ": 0.37, "electron_masses_by_direction_mₑ": {"in the ab plane": 0.3, "along c": 0.72}, "electron_density_of_states_mass_mₑ": 0.34, "effective_density_of_conduction_states_at_300_K_per_cm3": 5e+18, "conduction_bottom_at": "A", "distance_to_the_next_conduction_band_eV": 0.21, "hole_mass_mₑ": 0.27, "hole_masses_by_direction_mₑ": {"in the ab plane": 0.18, "along c": 3.6}, "hole_density_of_states_mass_mₑ": 0.8, "effective_density_of_valence_states_at_300_K_per_cm3": 1.8e+19, "valence_top_at": "Γ", "distance_to_the_next_valence_band_eV": 0.0}, "structure": {"cell": {"a": 7.606, "c": 6.437}, "sites": [["Hf", "1a", 0, 0, 0], ["Hf", "3e", 0.5, 0, 0], ["Te", "2d", "1/3", "2/3", 0.2861], ["Se", "6i", 0.1668, 0.8332, 0.7625]], "relaxed_in": "r²SCAN+rVV10", "starting_structure": "a calculated one from the Alexandria database"}, "ground_state": {"method": "r²SCAN+rVV10", "program": "dft", "energy_above_hull_meV_per_atom": 11, "magnetic_order": "none"}, "notes_on_the_results": {"notes": ["Two bands meet at the valence top, to within 5 meV.", "The remaining notes are on the crystal's structure and ground state.", "In r²SCAN+rVV10, a gap as narrow as this crystal's is often half the real one, or less."]}, "run_times": {"this_property": ["r²SCAN+rVV10 single point with band energies, 6 runs (12 atoms, 80 k-points): from 5 s (bands at 27 k-points) to 39 s (bands at 253 k-points) on 16 vCPUs, summing to 2.0 min.", "r²SCAN+rVV10 single point with band energies (12 atoms, 80 k-points, bands at 1 k-point): 20 s on 4 vCPUs (Intel Xeon).", "BoltzTraP2, band interpolation and Boltzmann transport (12 atoms, 6 bands, 635 irreducible k-points): 14 s on 4 vCPUs (AMD EPYC).", "Together these used 35 vCPU-minutes."]}}